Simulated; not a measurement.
{"formula": "CaBi2S2F4", "space_group": "I4/mmm", "property": "elastic stiffness", "method": {"name": "r²SCAN, from the stresses under small strains with the atoms relaxed, at 0 K", "program": "dft", "known_error": "In our tests of r²SCAN on semiconductors and insulators without moments, the bulk modulus was typically 6% from the measured one (167 crystals), and the shear modulus 4%, mostly too high (57)."}, "notes": ["The values leave out spin–orbit coupling.", "The remaining notes are on the crystal's structure and ground state.", "Without spin–orbit coupling, the gap in r²SCAN of a compound of Pb, Bi or Po can be far wider than the real one, as it is in PbTe and Bi₂Te₃.", "With spin–orbit coupling a gap in r²SCAN is usually too narrow, so it needn't be nearer the real one than the gap without."], "caution": "Some of these results are doubtful; see the notes after them.", "values": {"bulk_modulus_GPa": null, "shear_modulus_GPa": null, "young_modulus_GPa": null, "poisson_ratio": null, "elastically_stable": null, "elastic_constants_GPa": null, "density_g_per_cm3": 6.71}, "structure": {"cell": {"a": 3.906, "c": 19.394}, "sites": [["Ca", "2a", 0, 0, 0], ["Bi", "4e", 0, 0, 0.3451], ["S", "4e", 0, 0, 0.1995], ["F", "8g", 0, 0.5, 0.0689]], "relaxed_in": "r²SCAN", "starting_structure": "a calculated one, made by putting other elements into a structure from the Materials Project or the Crystallography Open Database and relaxing it with the learned potential PET-OMat"}, "ground_state": {"method": "r²SCAN", "program": "dft", "energy_above_hull_meV_per_atom": 22, "magnetic_order": "none"}, "notes_on_the_results": {"notes": ["A strain of about 1% moves atoms by up to 0.27 Å, and that cell ends about 4 meV per atom below the relaxed crystal. So the crystal is unstable, or only a small barrier keeps it from a lower structure, and there are no reliable elastic constants. Atoms of the site Bi move furthest, one of them roughly along a, under the strain ε₂ = +1%, ε₅ = −1.5% (x along a and y in the plane of a and b).", "A linear fit to the stresses all the same gives, in GPa, C₁₁ = 146, C₁₂ = 47.0, C₁₃ = 62.3, C₃₃ = 167, C₄₄ = −29.7, C₆₆ = 69.7 (atoms relaxed under strains of about 1%, x along a and y in the plane of a and b). By those the crystal would be mechanically unstable, but such a fit can't show that it is. These numbers may be far off, and don't count as results.", "That fit includes the lower structure's stress, so its numbers aren't this crystal's."]}, "run_times": {"this_property": ["r²SCAN relaxation in a fixed cell for the elastic constants, 2 runs (9 atoms, 128 k-points, 8 steps): 14 to 15 s each on 16 vCPUs (AMD EPYC).", "r²SCAN relaxation in a fixed cell for the elastic constants, 2 runs (9 atoms, 128 k-points, 4 steps): 17 s each on 4 vCPUs (AMD EPYC).", "Together these used 10 vCPU-minutes."]}}